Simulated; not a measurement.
{"formula": "Rh3SbTe", "space_group": "Pmc2_1", "property": "relaxed structure and formation energy", "method": {"name": "r²SCAN", "program": "dft", "known_error": "On compounds other than oxides and halides in our tests, it missed measured formation enthalpies by 0.06 eV per atom and volumes by 1.6% on average. Its competing phases and elements may have used any of our builds. Put on one zero, their energies agreed within 0.13 meV per atom in nine of ten, but about one magnetic run in fifty ended in another state."}, "notes": ["A learned potential took the relaxation's first steps, and DFT finished it. No distortion of lower symmetry was looked for, except any that an order of spins or orbitals brings, so the crystal may be unstable against one.", "The values with spin–orbit coupling rest on a further run, with no atom moved. All the others leave it out.", "The hull is built from a list of measured and predicted phases of these elements, in the same method. Most of those were relaxed by a learned potential and then loosely by DFT, which in a few left the potential's cell as it was.", "In our tests the cohesive energies of 22 transition metals missed by 0.4 eV per atom on average, and a compound carries its elements' errors in proportion.", "The states at the Fermi level are averaged over about 0.1 eV.", "A label such as Rh1 counts that element's sites, in the structure's order.", "The formation energy is relative to fcc Rh, rhombohedral Sb and trigonal Te.", "Our list of phases has no other structure of this formula, so none was compared."], "structure": {"cell": {"a": 4.114, "b": 7.551, "c": 6.259}, "sites": [["Rh", "2a", 0, 0.0687, 0], ["Rh", "2a", 0, 0.3029, 0.4004], ["Rh", "2b", 0.5, 0.1794, 0.6861], ["Sb", "2b", 0.5, 0.1519, 0.2551], ["Te", "2a", 0, 0.3687, 0.7967]], "relaxed_in": "r²SCAN", "before_relaxation": {"source": "a calculated one from the Alexandria database", "space_group": "Pmc2_1", "cell": {"a": 4.166, "b": 7.632, "c": 6.217}, "sites": [["Rh", "2a", 0, 0.0654, 0], ["Rh", "2a", 0, 0.3024, 0.3992], ["Rh", "2b", 0.5, 0.1818, 0.6907], ["Sb", "2b", 0.5, 0.1515, 0.253], ["Te", "2a", 0, 0.3691, 0.8009]]}}, "values": {"formation_energy_eV_per_atom": -0.35, "energy_above_hull_meV_per_atom": 33, "cohesive_energy_eV_per_atom": 4.58, "band_gap_eV": 0.0, "states_at_fermi_level_per_eV_per_atom": 0.51, "unenhanced_sommerfeld_coefficient_mJ_per_K2_per_mol_of_atoms": 1.19, "density_g_per_cm3": 9.53, "volume_Å3_per_atom": 19.45, "magnetic_order": "none", "formation_energy_with_spin_orbit_eV_per_atom": -0.34, "band_gap_with_spin_orbit_eV": 0.0, "states_at_fermi_level_with_spin_orbit_per_eV_per_atom": 0.51, "dimensions_of_bonding": 3, "is_polar": true, "nearest_neighbours_Å": {"Rh–Sb": 2.52, "Rh–Te": 2.53}, "neighbours": {"Rh1": "1 Te at 2.60 Å, 4 Sb (2 at 2.68 and 2 at 3.06 Å) and 8 Rh at 2.87 to 3.30 Å", "Rh2": "2 Sb at 2.52 Å, 2 Te at 2.53 and 2.56 Å and 4 Rh (1 at 2.87, 2 at 2.88 and 1 at 3.07 Å)", "Rh3": "2 Sb at 2.54 and 2.71 Å, 2 Te at 2.60 Å and 6 Rh (2 at 2.88, 2 at 2.96 and 2 at 3.02 Å)", "Sb": "8 Rh (6 at 2.52 to 2.71 and 2 at 3.06 Å)", "Te": "5 Rh (1 at 2.53, 1 at 2.56 and 3 at 2.60 Å)"}, "shortest_distances_of_other_pairs_Å": {"Sb–Sb": 3.88}, "lowest_mixture_of_other_formulas": [{"formula": "Rh3Sb2", "space_group": "Cmcm", "share_of_atoms": 0.5, "formation_energy_eV_per_atom": -0.449, "structure_is_from": "our own calculations"}, {"formula": "RhTe", "space_group": "P2_1/c", "share_of_atoms": 0.4, "formation_energy_eV_per_atom": -0.397, "structure_is_by_analogy": true}, {"formula": "Rh", "share_of_atoms": 0.1}], "energy_above_that_mixture_meV_per_atom": 33}, "notes_on_the_results": {"notes": ["The relaxed crystal is itself among the listed phases, one from Alexandria.", "No lower state came from starting with parallel or opposed spins."]}, "run_times": {"relaxation_and_ground_state": ["The learned potential PET-MAD, first guess at the structure, which DFT may not use (10 atoms): 11 s on 4 vCPUs (AMD EPYC).", "r²SCAN single point, 8 runs (10 atoms): from 16 s (168 k-points, light settings) to 34 s (450 k-points) on 4 vCPUs (AMD EPYC), summing to 3.2 min.", "r²SCAN single point, 5 runs (spin-polarised, light settings): from 13 s (10 atoms, 168 k-points) to 34 s (20 atoms, 105 k-points) on 16 vCPUs (AMD EPYC), summing to 1.9 min.", "r²SCAN relaxation (10 atoms, 200 k-points, 6 steps): 13 s on 16 vCPUs (AMD EPYC).", "r²SCAN single point with band energies (10 atoms, 224 k-points, bands at 212 k-points): 22 s on 16 vCPUs (AMD EPYC).", "r²SCAN single point with density of states (10 atoms, 108 k-points, 864-point k-mesh for the density of states): 14 s on 16 vCPUs (AMD EPYC).", "r²SCAN+SOC single point with density of states (10 atoms, 108 k-points, 864-point k-mesh for the density of states): 41 s on 16 vCPUs (AMD EPYC).", "Together these used 68 vCPU-minutes."]}}